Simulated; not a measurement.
{"formula": "GeAs2Te4", "space_group": "R-3m", "property": "lattice thermal conductivity", "of": {"temperature_K": 300}, "method": {"name": "harmonic phonons by finite displacements in r²SCAN+rVV10", "program": "Our DFT code for the forces and phonopy 4.13 for the interpolation, with our own scripts for the force constants and sums", "known_error": "In our tests of r²SCAN, 11 of 136 crystals with a measured structure had an imaginary mode, and in 7 crystals whose lowest mode was at 20i to 73i cm⁻¹, VASP's lay within 9 cm⁻¹ of it."}, "notes": ["The values leave out spin–orbit coupling.", "The remaining notes are on the crystal's structure and ground state.", "The ground state's two gaps alone don't show whether spin–orbit coupling has inverted the bands.", "With spin–orbit coupling a gap in r²SCAN+rVV10 is usually too narrow, unless the bands are inverted, so it needn't be nearer the real one than the gap without."], "caution": "Some of these results are doubtful; see the notes after them.", "structure": {"cell": {"a": 4.094, "c": 39.769}, "sites": [["Ge", "3a", 0, 0, 0], ["As", "6c", 0, 0, 0.4237], ["Te", "6c", 0, 0, 0.1295], ["Te", "6c", 0, 0, 0.2896]], "relaxed_in": "r²SCAN+rVV10", "starting_structure": "a calculated one from the Materials Project"}, "values": {"conductivity_W_per_m_K": null}, "ground_state": {"method": "r²SCAN+rVV10", "program": "our DFT code", "energy_above_hull_meV_per_atom": 22, "magnetic_order": "none"}, "notes_on_the_results": {"notes": ["No conductivity was calculated, since the Boltzmann equation needs every phonon to be real.", "There are imaginary modes at 4 of the 4 wavevectors that were calculated. The lowest calculated mode is 74i cm⁻¹ at Γ. It has 52% of its kinetic energy on As, 31% on Te and 17% on Ge, and moves the atoms mostly perpendicular to c. As moves furthest. So the crystal would distort at 0 K, unless zero-point motion prevents it. Heat can make such a structure stable, which harmonic phonons can't show.", "The remaining notes are on the crystal's structure and ground state.", "In r²SCAN+rVV10, a gap as narrow as this crystal's is often half the real one, or less."]}, "run_times": {"this_property": ["Our DFT code, r²SCAN+rVV10 single point (7 atoms, 392 k-points): 15 s on 4 vCPUs (Intel Xeon).", "Our DFT code, r²SCAN+rVV10 single point, 28 runs: from 11 s (7 atoms, 392 k-points) to 48 s (14 atoms, 196 k-points) on 16 vCPUs, summing to 14 min.", "Our DFT code, r²SCAN DFPT permittivity and Born charges with their ground state (7 atoms, 256 k-points, 484-point k-mesh for the density and further k-points of its own for the field's response): 11 min on 16 vCPUs (Intel Xeon).", "phonopy, phonon spectrum and thermal properties from given force constants (7 atoms): 2 s on 4 vCPUs (Intel Xeon).", "phonopy, phonon density of states from given force constants (7 atoms): 1 s on 4 vCPUs (Intel Xeon).", "Together these used 6.6 vCPU-hours."]}}